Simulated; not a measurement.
{"formula": "Y(SO4)(OH)", "space_group": "P2_1/c", "property": "effective masses", "method": {"name": "r²SCAN without spin–orbit coupling or phonons, as the bare bands' conductivity masses, averaged over each edge's carriers at 300 K", "program": "The DFT code and BoltzTraP2 26.3.1"}, "notes": ["A carrier's mass is the harmonic mean over directions.", "The distance to the next band is the least at one k-point, among the states within 0.1 eV of the edge.", "A density-of-states mass gives the effective density of states at 300 K, and can lie under the conductivity mass where a band isn't parabolic.", "Coordinates of k are in the reciprocal axes of the conventional cell.", "The remaining notes are on the crystal's structure and ground state.", "The gap in r²SCAN is typically 20 to 30% too narrow, by our tests."], "caution": "Some of these results are doubtful; see the notes after them.", "structure": {"cell": {"a": 7.966, "b": 10.943, "c": 10.993, "beta": 132.37}, "sites": [["Y", "4e", 0.2118, 0.0622, 0.3726], ["Y", "4e", 0.2787, 0.575, 0.5904], ["H", "4e", 0.0446, 0.1189, 0.8803], ["H", "4e", 0.4493, 0.5873, 0.1427], ["S", "4e", 0.1339, 0.1704, 0.6349], ["S", "4e", 0.4104, 0.6914, 0.3666], ["O", "4e", 0.0298, 0.5446, 0.6301], ["O", "4e", 0.0484, 0.5948, 0.902], ["O", "4e", 0.0977, 0.2004, 0.1576], ["O", "4e", 0.1243, 0.171, 0.4966], ["O", "4e", 0.2318, 0.6278, 0.3513], ["O", "4e", 0.3186, 0.7389, 0.2059], ["O", "4e", 0.3546, 0.1248, 0.7833], ["O", "4e", 0.4057, 0.1052, 0.072], ["O", "4e", 0.4857, 0.0124, 0.3572], ["O", "4e", 0.4956, 0.7059, 0.9815]], "relaxed_in": "r²SCAN", "starting_structure": "a measured one from the Crystallography Open Database"}, "values": {"electron_mass_mₑ": 7.2, "electron_masses_by_direction_mₑ": {"at 18° from the normal to the ab plane": 6.2, "at 18° from a": 6.8, "along b": 9.1}, "electron_density_of_states_mass_mₑ": 6.4, "effective_density_of_conduction_states_at_300_K_per_cm3": 4e+20, "conduction_bottom_at": "zone-boundary point k = (0.5, 0, 0)", "distance_to_the_next_conduction_band_eV": 0.0, "hole_mass_mₑ": 7.9, "hole_masses_by_direction_mₑ": {"at 12° from a": 6.3, "along b": 6.9, "at 12° from the normal to the ab plane": 13}, "hole_density_of_states_mass_mₑ": 6.1, "effective_density_of_valence_states_at_300_K_per_cm3": 3.8e+20, "valence_top_at": "Γ", "distance_to_the_next_valence_band_eV": 0.0}, "ground_state": {"method": "r²SCAN", "program": "dft", "energy_above_hull_meV_per_atom": 0, "magnetic_order": "none"}, "notes_on_the_results": {"on_the_method": {"known_error": "We have no test on bands as narrow as its electrons' and holes', whose masses depend strongly on the functional, and whose real carriers often hop as small polarons."}}, "run_times": {"this_property": ["r²SCAN single point with band energies, 5 runs (64 atoms, 16 k-points): from 18 s (bands at 26 k-points) to 3.1 min (bands at 320 k-points) on 16 vCPUs (AMD EPYC), summing to 8.3 min.", "BoltzTraP2, band interpolation and Boltzmann transport (64 atoms, 24 bands, 338 irreducible k-points): 4 s on 4 vCPUs (AMD EPYC).", "Together these used 2.2 vCPU-hours."]}}